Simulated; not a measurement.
{"formula": "BaCaCuF6", "space_group": "Imma", "property": "altermagnetism and spin splitting", "method": {"name": "r²SCAN+U (U = 3 eV on Cu)", "program": "dft", "known_error": "Its classing of a given order agreed with a second analysis for all 137 antiferromagnets in our tests, and r²SCAN overstated the largest splitting by 40% in the one metal that we set against photoemission (Yang et al., arXiv:2405.12575)."}, "notes": ["These values belong to the calculated collinear order, which may well not be the real one, and another order would have others.", "The remaining notes are on the crystal's structure and ground state.", "In our tests on five chlorides and bromides, the gap in r²SCAN with a U was up to 1.5 eV too narrow. We have tested no fluoride, whose gap may be several eV too narrow.", "r²SCAN+U can choose the wrong magnetic order, or give one to a crystal that really has none."], "caution": "Some of these results are doubtful; see the notes after them.", "values": {"is_altermagnet": true, "largest_spin_moment_within_a_sphere_μB": 0.81, "wave_type": "d", "mean_splitting_in_the_top_1_eV_of_filled_states_eV": 0.016, "mean_splitting_in_the_bottom_1_eV_of_empty_states_eV": 0.012, "largest_splitting_in_those_filled_states_eV": 0.118, "is_clearly_below_other_sorts_of_order": false, "best_other_order_less_best_altermagnet_meV_per_magnetic_atom": 0.1}, "structure": {"cell": {"a": 7.216, "b": 7.332, "c": 9.971}, "sites": [["Ba", "4e", 0, 0.25, 0.664], ["Ca", "4c", 0.25, 0.25, 0.25], ["Cu", "4a", 0, 0, 0], ["F", "4e", 0, 0.25, 0.1133], ["F", "4e", 0, 0.25, 0.3916], ["F", "16j", 0.1896, 0.0507, 0.8679]], "relaxed_in": "r²SCAN+U (U = 3 eV on Cu)", "starting_structure": "a calculated one from the Alexandria database"}, "ground_state": {"method": "r²SCAN+U", "program": "dft", "energy_above_hull_meV_per_atom": 64, "magnetic_order": "antiferromagnetic"}, "notes_on_the_results": {"notes": ["In the calculated order, spins are opposed in all of the Cu–Cu pairs at 3.67 Å. The real crystal's pattern can be another.", "It is an altermagnet, of d-wave type. No translation or inversion takes one spin's atoms to the other's, but a twofold rotation does. So the two spins' bands are split, with a sign that changes across two surfaces through Γ. Of the orders that were searched, the best that isn't an altermagnet lies within 0.5 meV per Cu of it, which is too close to rank. That compares the best order of each sort on the structure and k-points of the search's rougher runs, and so leaves out what each gains by relaxing. An order that alternates from cell to cell is no altermagnet. For each of the 4 distinct ways to double the cell, the one that is most like this order was also run, with no atom moved from this order's own relaxed structure. The lowest of those, which alternates across the (011) planes, lies 0.6 meV per Cu higher. The energy that is given for the best other order counts the lowest of the doubled cells too.", "The splittings leave out spin–orbit coupling, and are between each band and the same band of the other spin at its k-point. A mean splitting is over a mesh of 251 k-points that is skewed to keep off the planes where symmetry allows no splitting. The largest splitting found in the top 1 eV of the filled states is 0.12 eV, between −1.04 and −0.93 eV from the valence top, at a point near k = (0.25, 0.5, 0.5). Bands are paired in order of energy, which understates a splitting where they cross. Here k is in the reciprocal axes of the conventional cell."]}, "run_times": {"this_property": ["r²SCAN+U single point with band energies (18 atoms, 144 k-points, bands at 125 k-points, spin-polarised): 36 s on 16 vCPUs (AMD EPYC).", "r²SCAN+U single point, 5 runs (spin-polarised): from 17 s (18 atoms, 4×4×4 k-mesh) to 31 s (36 atoms, 32 k-points) on 16 vCPUs (AMD EPYC), summing to 2.1 min.", "Together these used 43 vCPU-minutes."]}}